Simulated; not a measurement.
{"formula": "CrGeSbO6", "space_group": "P4_2nm", "property": "surface energy and band edges", "of": {"face": "(1 0 0)", "termination": "3 O, with CrGeSb at 0.88 Å beneath it as cut"}, "method": {"name": "r²SCAN+U (U = 1 eV on Cr) on a slab, with HSE06 for the band edges that are marked so", "program": "dft", "known_error": "Magnets with a gap are untested, and on ten faces of other crystals ionisation energies were on average 0.8 eV too low in r²SCAN and 0.4 eV off in HSE06, and up to 1.7 and 1.1 too low. No slab in those tests had a U."}, "notes": ["The slab was started in the crystal's magnetic order, and no other was tried at the face.", "The band edges are the crystal's own, and leave out the face's states in the gap.", "The moments are sizes, for each element's outermost atoms, however deep those lie. Each is within a sphere whose radius is about 0.4 of its atom's shortest bond, so a change in that bond at the face changes the value by that alone.", "The cut breaks 4.9 Cr–O (1.98 Å), 4.9 Ge–O (1.91 Å) and 4.9 Sb–O (1.99 Å) bonds per nm², for the two new faces together.", "With a U, the d or f electrons at a face may have several states, and no other was sought.", "The slab is bare and stoichiometric. A learned potential (PET-OMat) chose its cut and starting positions, from which r²SCAN+U relaxed it, with its middle held. A reconstruction may have been missed.", "The values leave out spin–orbit coupling.", "The remaining notes are on the crystal's structure and ground state.", "In our tests on oxides, the gap in r²SCAN with a U missed measured ones by 0.5 eV on average, and was about as often too wide as too narrow.", "r²SCAN+U can choose the wrong magnetic order, or give one to a crystal that really has none."], "structure": {"cell": {"a": 4.536, "c": 8.993}, "sites": [["Cr", "2a", 0, 0, 0], ["Ge", "2a", 0, 0, 0.3327], ["Sb", "2a", 0, 0, 0.6668], ["O", "4c", 0.19, 0.19, 0.1725], ["O", "4c", 0.1914, 0.1914, 0.494], ["O", "4c", 0.2018, 0.2018, 0.8328]], "relaxed_in": "r²SCAN+U (U = 1 eV on Cr)", "starting_structure": "a calculated one from the Materials Project", "slab": {"atoms": 108, "thickness_A": 27.2, "surface_cell": {"a": 4.54, "b": 8.99, "gamma": 90.0}}}, "values": {"surface_energy_J_per_m2": 1.49, "ionisation_energy_eV": 7.93, "electron_affinity_eV": 5.46, "ionisation_energy_hse06_eV": 8.98, "electron_affinity_hse06_eV": 5.22, "gap_at_face_eV": 1.9, "filled_surface_states_above_valence_top_eV": 0.45, "empty_surface_states_below_conduction_bottom_eV": 0.12, "tensile_surface_stress_averaged_over_directions_N_per_m": 1.7, "outer_atoms_move_out_from_slab_middle_A": {"O": 0.09}, "moment_within_spheres_of_topmost_atoms_μB": {"Cr": 2.34}, "their_moment_within_spheres_in_the_crystal_μB": {"Cr": 2.42}}, "ground_state": {"method": "r²SCAN+U", "program": "dft", "energy_above_hull_meV_per_atom": 0, "magnetic_order": "antiferromagnetic"}, "run_times": {"this_property": ["The learned potential PET-OMat, first guess at the structure, which DFT may not use (36 atoms): 10 s on 4 vCPUs (Intel Xeon).", "The learned potential PET-OMat, screening and relaxations of candidate slabs, 5 runs: from 11 s (at most 96 atoms) to 8.0 min (at most 200 atoms, 8 faces) on 16 vCPUs (AMD EPYC), summing to 15 min.", "r²SCAN+U relaxation in a fixed cell, 3 runs (spin-polarised, cell with vacuum): from 2.1 min (108 atoms, 8 k-points, 4 steps) to 14 min (216 atoms, 6 k-points, 6 steps) on 16 vCPUs (AMD EPYC), summing to 20 min.", "r²SCAN+U relaxation in a fixed cell (180 atoms, 16 k-points, spin-polarised, cell with vacuum, 4 steps): 5.9 min on 32 vCPUs (AMD EPYC).", "r²SCAN+U single point, 8 runs (spin-polarised): from 18 s (36 atoms, 36 k-points) to 13 min (216 atoms, 12 k-points, cell with vacuum) on 16 vCPUs (AMD EPYC), summing to 33 min.", "r²SCAN+U single point, 2 runs (180 atoms, 36 k-points, spin-polarised, cell with vacuum): 7.1 to 7.7 min each on 32 vCPUs (AMD EPYC).", "r²SCAN+U single point, 3 runs (spin-polarised): from 1.8 min (36 atoms, 45 k-points) to 5.2 min (36 atoms, 132 k-points) on 4 vCPUs, summing to 11 min.", "r²SCAN+U single point (36 atoms, 612 k-points, spin-polarised): 2.2 min on 16 vCPUs (AMD EPYC).", "r²SCAN+U single point (108 atoms, 36 k-points, spin-polarised, cell with vacuum): 15 s on one H100 GPU.", "r²SCAN+U single point with band energies, 3 runs (spin-polarised): from 18 s (36 atoms, 45 k-points, bands at 1 k-point) to 29 min (216 atoms, 12 k-points, bands at 17 k-points, cell with vacuum) on 16 vCPUs (AMD EPYC), summing to 36 min.", "HSE06 single point with band energies (36 atoms, 45 k-points, bands at 4 k-points, spin-polarised): 2.0 min on 32 vCPUs (AMD EPYC).", "HSE06 single point, 3 runs (spin-polarised, cell with vacuum): from 4.4 min (72 atoms, 6 k-points) to 21 min (108 atoms, 6 k-points) on 16 vCPUs (AMD EPYC), summing to 44 min.", "r²SCAN+U relaxation in a fixed cell, 2 runs (spin-polarised, cell with vacuum, 5 steps): 71 s (72 atoms, 8 k-points) and 99 s (108 atoms, 4 k-points) on 16 vCPUs.", "r²SCAN+U relaxation in a fixed cell (108 atoms, 16 k-points, spin-polarised, cell with vacuum, 5 steps): 14 s on one H100 GPU.", "Together these used 54 vCPU-hours and 29 s of an H100.", "These runs were for 3 cuts of its faces together."]}}